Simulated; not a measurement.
{"formula": "C19H14F2O5", "space_group": "P-1", "property": "Bader charges", "method": {"name": "r²SCAN+rVV10, with Bader's analysis of the density", "program": "our DFT code", "known_error": "In our tests on over 100 crystals, our DFT code's and VASP's mean charges of an element differed by 0.01 e in the median, and by about 0.3 e at most, in perchlorates, where our DFT code's match a calculation with all the electrons."}, "notes": ["Sites are numbered by element in the order of the structure's list, and are given only where an element's atoms differ by 0.05 e or more.", "A Bader charge is not an oxidation state: in a salt it's usually smaller, and in an alloy it also counts how the atoms share the space.", "Our own script averages the atoms' charges, and gives any maximum of the density on a bond between two like atoms of a non-metal or metalloid to those atoms.", "The remaining notes are on the crystal's structure and ground state.", "In a crystal of molecules, the gap in r²SCAN+rVV10 was typically 35 to 45% narrower than by G₀W₀ in our tests."], "values": {"mean_charges_e": {"C": 0.32, "H": 0.07, "O": -1.15, "F": -0.66}, "charges_of_unlike_sites_e": {"C1": -0.03, "C2": 0.01, "C3": 0.5, "C4": 0.02, "C5": -0.05, "C6": 0.04, "C7": -0.03, "C8": 0.08, "C9": 0.06, "C10": 0.47, "C11": 0.48, "C12": -0.05, "C13": -0.01, "C14": -0.05, "C15": 0.94, "C16": 0.4, "C17": 0.43, "C18": 1.74, "C19": 1.18, "H1": 0.06, "H2": 0.04, "H3": 0.03, "H4": 0.09, "H5": 0.03, "H6": 0.06, "H7": 0.13, "H8": 0.11, "H9": 0.06, "H10": 0.07, "H11": 0.04, "H12": 0.1, "H13": 0.07, "H14": 0.08, "O1": -1.12, "O2": -1.12, "O3": -1.15, "O4": -1.14, "O5": -1.21}, "mean_basin_volumes_Å3": {"C": 9.2, "H": 6.4, "O": 15.1, "F": 14.8}}, "structure": {"cell": {"a": 7.231, "b": 7.106, "c": 15.838, "alpha": 80.6, "beta": 90.21, "gamma": 71.02}, "sites": [["C", "2i", 0.0128, -0.005, 0.317], ["C", "2i", 0.0014, 0.829, 0.7406], ["C", "2i", 0.0193, 0.7205, 0.0794], ["C", "2i", 0.0275, 0.2186, 0.0952], ["C", "2i", 0.0923, 0.9956, 0.6097], ["C", "2i", 0.1098, 0.1573, 0.182], ["C", "2i", 0.127, 0.6437, 0.7247], ["C", "2i", 0.1697, 0.1827, 0.9542], ["C", "2i", 0.1647, 0.6832, 0.9416], ["C", "2i", 0.185, 0.1582, 0.0432], ["C", "2i", 0.1798, 0.6537, 0.0292], ["C", "2i", 0.213, 0.8102, 0.5929], ["C", "2i", 0.2222, 0.4669, 0.4229], ["C", "2i", 0.2311, 0.6344, 0.651], ["C", "2i", 0.2906, 0.5908, 0.1659], ["C", "2i", 0.2892, 0.2426, 0.4245], ["C", "2i", 0.3077, 0.0719, 0.1759], ["C", "2i", 0.4333, 0.0167, 0.3312], ["C", "2i", 0.4806, 0.0049, 0.2371], ["H", "2i", 0.1046, 0.8506, 0.3032], ["H", "2i", 0.0788, 0.1338, 0.5656], ["H", "2i", 0.1004, 0.5441, 0.3752], ["H", "2i", 0.1382, 0.5067, 0.769], ["H", "2i", 0.1728, 0.4974, 0.4859], ["H", "2i", 0.1701, 0.1802, 0.4346], ["H", "2i", 0.2938, 0.1319, 0.9161], ["H", "2i", 0.2907, 0.6327, 0.9043], ["H", "2i", 0.2916, 0.8032, 0.5346], ["H", "2i", 0.3255, 0.4887, 0.6391], ["H", "2i", 0.341, 0.5284, 0.4087], ["H", "2i", 0.3452, 0.4519, 0.2126], ["H", "2i", 0.3462, 0.7082, 0.181], ["H", "2i", 0.4082, 0.1611, 0.4727], ["O", "2i", 0.0804, 0.6655, 0.164], ["O", "2i", 0.3438, 0.5508, 0.0824], ["O", "2i", 0.3588, 0.2073, 0.3403], ["O", "2i", 0.3561, 0.0699, 0.0921], ["O", "2i", 0.4626, 0.8694, 0.3862], ["F", "2i", 0.4001, 0.8811, 0.7864], ["F", "2i", 0.4044, 0.1897, 0.7662]], "relaxed_in": "r²SCAN+rVV10", "starting_structure": "a measured one from the Crystallography Open Database"}, "ground_state": {"method": "r²SCAN+rVV10", "program": "our DFT code", "energy_above_hull_meV_per_atom": 286, "magnetic_order": "none"}, "notes_on_the_results": {"notes": ["The basins leave out 2% of the cell, where the density is under 0.001 electrons per bohr³.", "The remaining notes are on the crystal's structure and ground state.", "Its volume ends 8% smaller than in the measured structure from which it began. The calculation leaves out thermal and zero-point expansion."]}, "run_times": {"this_property": ["Our DFT code, r²SCAN+rVV10 single point with Bader charges (80 atoms, 60 k-points): 73 s on 16 vCPUs (Intel Xeon)."]}}